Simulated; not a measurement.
{"material": "amorphous Zr₀.₇Tb₀.₃O₁.₁₃N₀.₄₈ on GaN", "family": "amorphous insulators on GaN and silicon carbide", "design": {"channel": "GaN", "host": "Zr", "guest": "Tb", "share": 0.3, "nitrogen": 0.3}, "what": "one periodic stack of amorphous Zr₀.₇Tb₀.₃O₁.₁₃N₀.₄₈ and GaN(0001), with two interfaces", "formula": "Ga120Tb12Zr28H18N142O50", "method": "Quenched from the melt with the learned potential PET-MAD, and partly relaxed in r²SCAN (our DFT code) with the channel's inner planes held. The barriers use this stack's line-up, HSE06 edges for the channel, and dielectric-dependent PBE0 edges for the vibrating glass. The channel is two mirrored halves, whose backs are capped with hydrogen and face each other across a gap.", "check_against_measurements": {"summary": "Barriers for holes were compared with 18 photoemission values from three groups, mostly of simple oxides on GaN. A change of insulator within one group's values was 0.63 eV off, against 1.03 eV for predicting no change, but among the metal oxides alone it was hardly better than predicting no change. Barriers for electrons failed the same check (1.6 eV off, no better than no change), and oxynitrides, the interface's own dipole and the other properties are unchecked.", "properties": {"barrier for holes": {"bar": "missed, with an error in a change of 0.63 eV, where 0.5 was allowed and predicting no change gives 1.03", "least_change_taken_as_resolved": "0.65 eV"}}, "failed": {"barrier for electrons": "an error in a change of 1.63 eV, against a bar of 0.50 and 1.60 for predicting no change"}}, "known_limit": "Against 12 measured cases on GaN and SiC, ten of this method's conduction edges were within about 0.8 eV, as often high as low. MgO's was about 3 eV too low, and that of an oxide of Al and Ti 1.5 eV too high. So a change in the barrier for electrons between insulators was no better than predicting none. Where our DFT code holds a lanthanide's 4f shell in the core, it uses pslibrary's PAW files with an added f projector. That projector was set by agreement with VASP, so a repeat in VASP isn't wholly independent.", "caveats": ["The learned potential treated Tb as Y. DFT has Tb with its 4f shell in the core, so the edges leave out any 4f levels.", "By our own rule, a cell is partly crystallised if its cations' strongest Bragg peak is over half a perfect crystal's. Glassy ones have 0.15 to 0.4 of it, and some lie between.", "The hybrid's gaps of these glasses can miss those of real films by about 2 eV either way. Silica's is 9.9 eV against a measured 8.9 (Afanas'ev and Stesmans, 2000), and MgO's barriers on GaN are 2.3 eV for holes and 0.1 for electrons, against a measured 1.2 and 2.8 (Supardan and colleagues, 2019)."], "against_photoemission": "This very pair wasn't compared. In the check's ZrO₂ on GaN, the insulator's conduction edge over the channel's valence edge is 0.32 eV below one group's measured value, and the barrier for holes is 0.75 eV above one group's measured value. Nitrogen moves the valence edge, and this design may miss by another amount.", "quench_ps": 13.8, "partly_crystallised": false, "strongest_bragg_peak_of_the_cations": 0.31, "barriers_ev": {"electrons": 0.474, "holes": 0.401}, "r2scan_gap_at_one_k_point_ev": 1.908, "largest_force_left_ev_angstrom": 0.53, "structure_from_learned_potential": {"lattice_angstrom": [[9.567, 5.524, 0.0], [-9.567, 5.524, 0.0], [0.0, 0.0, 44.997]], "sites_fractional": [["Ga", 0.0033, 0.5035, 0.6225], ["Ga", 0.1702, 0.8346, 0.6223], ["Ga", 0.0037, 0.0049, 0.6235], ["Ga", 0.173, 0.3391, 0.6247], ["Ga", 0.3391, 0.6702, 0.6212], ["Ga", 0.3313, 0.1639, 0.6224], ["Ga", 0.5043, 0.5047, 0.6236], ["Ga", 0.6731, 0.8369, 0.6238], ["Ga", 0.5035, 0.0019, 0.6226], ["Ga", 0.6675, 0.3333, 0.6259], ["Ga", 0.836, 0.6686, 0.6234], ["Ga", 0.8342, 0.1688, 0.6249], ["N", 0.1696, 0.669, 0.6085], ["N", 0.3362, 0.0001, 0.6087], ["N", 0.1682, 0.1708, 0.6092], ["N", 0.3376, 0.5021, 0.6083], ["N", 0.5084, 0.8384, 0.6086], ["N", 0.5002, 0.334, 0.6102], ["N", 0.6711, 0.6697, 0.609], ["N", 0.8376, 0.0048, 0.6098], ["N", 0.6694, 0.1688, 0.6093], ["N", 0.8334, 0.5006, 0.6099], ["N", 0.0028, 0.8361, 0.6098], ["N", 0.0022, 0.3346, 0.6099], ["Ga", 0.1669, 0.6669, 0.5653], ["Ga", 0.3341, 0.0002, 0.5654], ["Ga", 0.1667, 0.1676, 0.5659], ["Ga", 0.3338, 0.4995, 0.5655], ["Ga", 0.5018, 0.8344, 0.5655], ["Ga", 0.5006, 0.3337, 0.5664], ["Ga", 0.667, 0.667, 0.5658], ["Ga", 0.8337, 0.001, 0.5662], ["Ga", 0.6676, 0.1674, 0.5662], ["Ga", 0.8327, 0.4995, 0.5662], ["Ga", 0.0, 0.8336, 0.5659], ["Ga", 0.0004, 0.3331, 0.5663], ["N", 0.0, 0.5, 0.5516], ["N", 0.1667, 0.8333, 0.5516], ["N", 0.0, 0.0, 0.5516], ["N", 0.1667, 0.3333, 0.5516], ["N", 0.3333, 0.6667, 0.5516], ["N", 0.3333, 0.1667, 0.5516], ["N", 0.5, 0.5, 0.5516], ["N", 0.6667, 0.8333, 0.5516], ["N", 0.5, 0.0, 0.5516], ["N", 0.6667, 0.3333, 0.5516], ["N", 0.8333, 0.6667, 0.5516], ["N", 0.8333, 0.1667, 0.5516], ["Ga", 0.0, 0.5, 0.5081], ["Ga", 0.1667, 0.8333, 0.5081], ["Ga", 0.0, 0.0, 0.5081], ["Ga", 0.1667, 0.3333, 0.5081], ["Ga", 0.3333, 0.6667, 0.5081], ["Ga", 0.3333, 0.1667, 0.5081], ["Ga", 0.5, 0.5, 0.5081], ["Ga", 0.6667, 0.8333, 0.5081], ["Ga", 0.5, 0.0, 0.5081], ["Ga", 0.6667, 0.3333, 0.5081], ["Ga", 0.8333, 0.6667, 0.5081], ["Ga", 0.8333, 0.1667, 0.5081], ["N", 0.1667, 0.6667, 0.4939], ["N", 0.3333, 1.0, 0.4939], ["N", 0.1667, 0.1667, 0.4939], ["N", 0.3333, 0.5, 0.4939], ["N", 0.5, 0.8333, 0.4939], ["N", 0.5, 0.3333, 0.4939], ["N", 0.6667, 0.6667, 0.4939], ["N", 0.8333, 1.0, 0.4939], ["N", 0.6667, 0.1667, 0.4939], ["N", 0.8333, 0.5, 0.4939], ["N", 0.0, 0.8333, 0.4939], ["N", 1.0, 0.3333, 0.4939], ["Ga", 0.1667, 0.6667, 0.4504], ["Ga", 0.3333, 1.0, 0.4504], ["Ga", 0.1667, 0.1667, 0.4504], ["Ga", 0.3333, 0.5, 0.4504], ["Ga", 0.5, 0.8333, 0.4504], ["Ga", 0.5, 0.3333, 0.4504], ["Ga", 0.6667, 0.6667, 0.4504], ["Ga", 0.8333, 1.0, 0.4504], ["Ga", 0.6667, 0.1667, 0.4504], ["Ga", 0.8333, 0.5, 0.4504], ["Ga", 0.0, 0.8333, 0.4504], ["Ga", 1.0, 0.3333, 0.4504], ["N", 0.0, 0.5, 0.4362], ["N", 0.1667, 0.8333, 0.4362], ["N", 0.0, 0.0, 0.4362], ["N", 0.1667, 0.3333, 0.4362], ["N", 0.3333, 0.6667, 0.4362], ["N", 0.3333, 0.1667, 0.4362], ["N", 0.5, 0.5, 0.4362], ["N", 0.6667, 0.8333, 0.4362], ["N", 0.5, 0.0, 0.4362], ["N", 0.6667, 0.3333, 0.4362], ["N", 0.8333, 0.6667, 0.4362], ["N", 0.8333, 0.1667, 0.4362], ["Ga", 0.0, 0.5, 0.3927], ["Ga", 0.1667, 0.8333, 0.3927], ["Ga", 0.0, 0.0, 0.3927], ["Ga", 0.1667, 0.3333, 0.3927], ["Ga", 0.3333, 0.6667, 0.3927], ["Ga", 0.3333, 0.1667, 0.3927], ["Ga", 0.5, 0.5, 0.3927], ["Ga", 0.6667, 0.8333, 0.3927], ["Ga", 0.5, 0.0, 0.3927], ["Ga", 0.6667, 0.3333, 0.3927], ["Ga", 0.8333, 0.6667, 0.3927], ["Ga", 0.8333, 0.1667, 0.3927], ["N", 0.1667, 0.6667, 0.3784], ["N", 0.3333, 1.0, 0.3784], ["N", 0.1667, 0.1667, 0.3784], ["N", 0.3333, 0.5, 0.3784], ["N", 0.5, 0.8333, 0.3784], ["N", 0.5, 0.3333, 0.3784], ["N", 0.6667, 0.6667, 0.3784], ["N", 0.8333, 1.0, 0.3784], ["N", 0.6667, 0.1667, 0.3784], ["N", 0.8333, 0.5, 0.3784], ["N", 0.0, 0.8333, 0.3784], ["N", 1.0, 0.3333, 0.3784], ["H", 0.3333, 1.0, 0.3558], ["H", 0.1667, 0.1667, 0.3558], ["H", 0.3333, 0.5, 0.3558], ["H", 0.5, 0.8333, 0.3558], ["H", 0.6667, 0.6667, 0.3558], ["H", 0.6667, 0.1667, 0.3558], ["H", 0.8333, 0.5, 0.3558], ["H", 0.0, 0.8333, 0.3558], ["H", 1.0, 0.3333, 0.3558], ["Ga", 0.9991, 0.4999, 0.9989], ["Ga", 0.1624, 0.8297, 0.9988], ["Ga", 0.0001, 0.9984, 0.0002], ["Ga", 0.1655, 0.3344, 0.0012], ["Ga", 0.3331, 0.6651, 0.9975], ["Ga", 0.3337, 0.1632, 0.0014], ["Ga", 0.4981, 0.4971, 0.0005], ["Ga", 0.665, 0.8278, 0.999], ["Ga", 0.499, 0.9973, 0.0], ["Ga", 0.6647, 0.3318, 0.0007], ["Ga", 0.8329, 0.665, 0.999], ["Ga", 0.8324, 0.1627, 0.0013], ["N", 0.1667, 0.665, 0.0132], ["N", 0.3312, 0.9947, 0.0137], ["N", 0.1685, 0.1679, 0.0143], ["N", 0.3325, 0.5008, 0.0143], ["N", 0.4989, 0.8308, 0.0133], ["N", 0.4991, 0.3312, 0.0144], ["N", 0.6658, 0.6634, 0.0143], ["N", 0.8305, 0.9961, 0.0144], ["N", 0.6643, 0.164, 0.0141], ["N", 0.8319, 0.4974, 0.0139], ["N", 0.0005, 0.8316, 0.0146], ["N", 0.9972, 0.3322, 0.0142], ["Ga", 0.1671, 0.6666, 0.0569], ["Ga", 0.3326, 0.9984, 0.0576], ["Ga", 0.1667, 0.1668, 0.0578], ["Ga", 0.3335, 0.5009, 0.0576], ["Ga", 0.4999, 0.8325, 0.0571], ["Ga", 0.5002, 0.3336, 0.0579], ["Ga", 0.6671, 0.6666, 0.0574], ["Ga", 0.8328, 0.999, 0.0576], ["Ga", 0.6662, 0.1662, 0.0578], ["Ga", 0.8336, 0.5002, 0.0574], ["Ga", 0.0003, 0.8329, 0.0576], ["Ga", 0.9996, 0.3335, 0.0577], ["N", 0.0, 0.5, 0.0719], ["N", 0.1667, 0.8333, 0.0719], ["N", 0.0, 0.0, 0.0719], ["N", 0.1667, 0.3333, 0.0719], ["N", 0.3333, 0.6667, 0.0719], ["N", 0.3333, 0.1667, 0.0719], ["N", 0.5, 0.5, 0.0719], ["N", 0.6667, 0.8333, 0.0719], ["N", 0.5, 0.0, 0.0719], ["N", 0.6667, 0.3333, 0.0719], ["N", 0.8333, 0.6667, 0.0719], ["N", 0.8333, 0.1667, 0.0719], ["Ga", 0.0, 0.5, 0.1154], ["Ga", 0.1667, 0.8333, 0.1154], ["Ga", 0.0, 0.0, 0.1154], ["Ga", 0.1667, 0.3333, 0.1154], ["Ga", 0.3333, 0.6667, 0.1154], ["Ga", 0.3333, 0.1667, 0.1154], ["Ga", 0.5, 0.5, 0.1154], ["Ga", 0.6667, 0.8333, 0.1154], ["Ga", 0.5, 0.0, 0.1154], ["Ga", 0.6667, 0.3333, 0.1154], ["Ga", 0.8333, 0.6667, 0.1154], ["Ga", 0.8333, 0.1667, 0.1154], ["N", 0.1667, 0.6667, 0.1297], ["N", 0.3333, 1.0, 0.1297], ["N", 0.1667, 0.1667, 0.1297], ["N", 0.3333, 0.5, 0.1297], ["N", 0.5, 0.8333, 0.1297], ["N", 0.5, 0.3333, 0.1297], ["N", 0.6667, 0.6667, 0.1297], ["N", 0.8333, 1.0, 0.1297], ["N", 0.6667, 0.1667, 0.1297], ["N", 0.8333, 0.5, 0.1297], ["N", 0.0, 0.8333, 0.1297], ["N", 1.0, 0.3333, 0.1297], ["Ga", 0.1667, 0.6667, 0.1732], ["Ga", 0.3333, 1.0, 0.1732], ["Ga", 0.1667, 0.1667, 0.1732], ["Ga", 0.3333, 0.5, 0.1732], ["Ga", 0.5, 0.8333, 0.1732], ["Ga", 0.5, 0.3333, 0.1732], ["Ga", 0.6667, 0.6667, 0.1732], ["Ga", 0.8333, 1.0, 0.1732], ["Ga", 0.6667, 0.1667, 0.1732], ["Ga", 0.8333, 0.5, 0.1732], ["Ga", 0.0, 0.8333, 0.1732], ["Ga", 1.0, 0.3333, 0.1732], ["N", 0.0, 0.5, 0.1874], ["N", 0.1667, 0.8333, 0.1874], ["N", 0.0, 0.0, 0.1874], ["N", 0.1667, 0.3333, 0.1874], ["N", 0.3333, 0.6667, 0.1874], ["N", 0.3333, 0.1667, 0.1874], ["N", 0.5, 0.5, 0.1874], ["N", 0.6667, 0.8333, 0.1874], ["N", 0.5, 0.0, 0.1874], ["N", 0.6667, 0.3333, 0.1874], ["N", 0.8333, 0.6667, 0.1874], ["N", 0.8333, 0.1667, 0.1874], ["Ga", 0.0, 0.5, 0.2309], ["Ga", 0.1667, 0.8333, 0.2309], ["Ga", 0.0, 0.0, 0.2309], ["Ga", 0.1667, 0.3333, 0.2309], ["Ga", 0.3333, 0.6667, 0.2309], ["Ga", 0.3333, 0.1667, 0.2309], ["Ga", 0.5, 0.5, 0.2309], ["Ga", 0.6667, 0.8333, 0.2309], ["Ga", 0.5, 0.0, 0.2309], ["Ga", 0.6667, 0.3333, 0.2309], ["Ga", 0.8333, 0.6667, 0.2309], ["Ga", 0.8333, 0.1667, 0.2309], ["N", 0.1667, 0.6667, 0.2451], ["N", 0.3333, 1.0, 0.2451], ["N", 0.1667, 0.1667, 0.2451], ["N", 0.3333, 0.5, 0.2451], ["N", 0.5, 0.8333, 0.2451], ["N", 0.5, 0.3333, 0.2451], ["N", 0.6667, 0.6667, 0.2451], ["N", 0.8333, 1.0, 0.2451], ["N", 0.6667, 0.1667, 0.2451], ["N", 0.8333, 0.5, 0.2451], ["N", 0.0, 0.8333, 0.2451], ["N", 1.0, 0.3333, 0.2451], ["H", 0.3333, 1.0, 0.2678], ["H", 0.1667, 0.1667, 0.2678], ["H", 0.3333, 0.5, 0.2678], ["H", 0.5, 0.8333, 0.2678], ["H", 0.6667, 0.6667, 0.2678], ["H", 0.6667, 0.1667, 0.2678], ["H", 0.8333, 0.5, 0.2678], ["H", 0.0, 0.8333, 0.2678], ["H", 1.0, 0.3333, 0.2678], ["O", 0.4285, 0.5863, 0.8405], ["Zr", 0.4893, 0.1828, 0.9295], ["Zr", 0.1653, 0.4898, 0.9317], ["O", 0.0089, 0.51, 0.6639], ["Zr", 0.4975, 0.6329, 0.9331], ["N", 0.8362, 0.4812, 0.9013], ["O", 0.6051, 0.5906, 0.8972], ["Zr", 0.608, 0.2999, 0.818], ["O", 0.7123, 0.8411, 0.6647], ["O", 0.8395, 0.6723, 0.6659], ["O", 0.474, 0.2814, 0.7832], ["O", 0.6019, 0.2855, 0.7262], ["Tb", 0.1309, 0.2974, 0.8172], ["Zr", 0.0046, 0.3404, 0.6861], ["Zr", 0.0304, 0.6142, 0.8132], ["N", 0.319, 0.6454, 0.7231], ["O", 0.9867, 0.3463, 0.9047], ["Zr", 0.5443, 0.0293, 0.8743], ["O", 0.7571, 0.7529, 0.8443], ["N", 0.1854, 0.3659, 0.6669], ["O", 0.7266, 0.231, 0.8441], ["O", 0.8123, 0.1605, 0.9593], ["Zr", 0.1306, 0.9459, 0.799], ["Zr", 0.329, 0.8362, 0.9313], ["O", 0.0789, 0.4699, 0.842], ["O", 0.5939, 0.0815, 0.7844], ["O", 0.1745, 0.6698, 0.9051], ["Tb", 0.7731, 0.0911, 0.8148], ["N", 0.6498, 0.3092, 0.6674], ["O", 0.75, 0.1293, 0.7317], ["O", 0.0289, 0.22, 0.7186], ["Tb", 0.1793, 0.1783, 0.9368], ["N", 0.5661, 0.8985, 0.8387], ["N", 0.6609, 0.8199, 0.956], ["N", 0.4385, 0.771, 0.7786], ["Zr", 0.6819, 0.6758, 0.6893], ["O", 0.6546, 0.3126, 0.9585], ["N", 0.6692, 0.1651, 0.9065], ["O", 0.2878, 0.1261, 0.7212], ["O", 0.9838, 0.9184, 0.7215], ["Tb", 0.2787, 0.0971, 0.8688], ["O", 0.7699, 0.6056, 0.7263], ["N", 0.3778, 0.0074, 0.9002], ["O", 0.4507, 0.0908, 0.8375], ["N", 0.675, 0.8153, 0.7257], ["O", 0.4742, 0.9597, 0.723], ["Zr", 0.8559, 0.8495, 0.9373], ["Tb", 0.9548, 0.6154, 0.6971], ["O", 0.8016, 0.9627, 0.9055], ["Zr", 0.6515, 0.157, 0.6897], ["O", 0.3055, 0.1346, 0.6634], ["Tb", 0.4654, 0.3104, 0.6885], ["Zr", 0.6004, 0.7421, 0.8202], ["O", 0.1612, 0.7843, 0.7178], ["O", 0.7398, 0.9065, 0.7867], ["O", 0.9342, 0.427, 0.7197], ["Zr", 0.6126, 0.9268, 0.751], ["Zr", 0.2364, 0.7292, 0.7543], ["O", 0.4129, 0.2773, 0.9019], ["Zr", 0.4114, 0.9042, 0.8099], ["Tb", 0.4373, 0.1047, 0.7522], ["N", 0.5172, 0.5219, 0.6664], ["Zr", 0.9832, 0.6581, 0.9308], ["N", 0.3598, 0.6898, 0.6622], ["Tb", 0.9307, 0.9625, 0.8677], ["Tb", 0.1994, 0.2442, 0.745], ["O", 0.1658, 0.817, 0.9561], ["Zr", 0.62, 0.4436, 0.7551], ["Zr", 0.8245, 0.3302, 0.9356], ["O", 0.2837, 0.2842, 0.8466], ["O", 0.1772, 0.8379, 0.6647], ["Zr", 0.3408, 0.819, 0.6886], ["N", 0.3195, 0.5076, 0.9004], ["N", 0.8307, 0.1706, 0.6684], ["O", 0.9368, 0.2606, 0.7872], ["O", 0.5949, 0.4283, 0.8479], ["N", 0.9957, 0.4992, 0.956], ["N", 0.8533, 0.6781, 0.9576], ["Zr", 0.4186, 0.5807, 0.7567], ["O", 0.2584, 0.4214, 0.7767], ["O", 0.4961, 0.9967, 0.9569], ["Zr", 0.6779, 0.9944, 0.9328], ["O", 0.5027, 0.8537, 0.9037], ["O", 0.9155, 0.7691, 0.8983], ["O", 0.0719, 0.5652, 0.7729], ["O", 0.6077, 0.6108, 0.7791], ["Zr", 0.7681, 0.5965, 0.8743], ["Zr", 0.1492, 0.9812, 0.6906], ["N", 0.336, 0.6648, 0.9542], ["N", 0.4394, 0.4477, 0.7266], ["O", 0.4843, 0.4926, 0.9596], ["O", 0.1206, 0.1129, 0.7848], ["O", 0.1018, 0.9576, 0.8412], ["N", 0.7543, 0.407, 0.783], ["O", 0.1594, 0.3433, 0.9595], ["O", 0.3426, 0.1544, 0.9598], ["O", 0.1089, 0.0739, 0.8959], ["O", 0.0164, 0.0089, 0.6652], ["Tb", 0.8621, 0.0104, 0.698], ["O", 0.4984, 0.9942, 0.665], ["Zr", 0.8954, 0.3806, 0.869], ["Zr", 0.3466, 0.5306, 0.6869], ["Zr", 0.4238, 0.4386, 0.8731], ["N", 0.2802, 0.9218, 0.7766], ["N", 0.2175, 0.7609, 0.829], ["O", 0.8741, 0.5348, 0.8436], ["Zr", 0.8493, 0.3202, 0.7574], ["Tb", 0.2837, 0.6463, 0.8641], ["Tb", 0.826, 0.7915, 0.7578], ["N", 0.0033, 0.0056, 0.9591], ["O", 0.97, 0.7576, 0.7905], ["O", 0.9483, 0.1391, 0.8422]]}, "structure_after_r2scan": {"lattice_angstrom": [[9.567, 5.524, 0.0], [-9.567, 5.524, 0.0], [0.0, 0.0, 44.997]], "sites_fractional": [["Ga", 0.0036, 0.5056, 0.622], ["Ga", 0.1682, 0.8371, 0.6221], ["Ga", 0.001, 0.0061, 0.6232], ["Ga", 0.1739, 0.3397, 0.6248], ["Ga", 0.3376, 0.6736, 0.6221], ["Ga", 0.3298, 0.1655, 0.622], ["Ga", 0.5036, 0.507, 0.6241], ["Ga", 0.6712, 0.8357, 0.6249], ["Ga", 0.5041, 0.0059, 0.6245], ["Ga", 0.6662, 0.3378, 0.6252], ["Ga", 0.8344, 0.6704, 0.6246], ["Ga", 0.8333, 0.1705, 0.6241], ["N", 0.1693, 0.6723, 0.6084], ["N", 0.3368, 0.0018, 0.6091], ["N", 0.1663, 0.171, 0.6088], ["N", 0.3371, 0.5059, 0.6087], ["N", 0.5079, 0.8417, 0.6097], ["N", 0.4978, 0.3357, 0.6098], ["N", 0.6709, 0.671, 0.6092], ["N", 0.8345, 0.0042, 0.6098], ["N", 0.6676, 0.1711, 0.6096], ["N", 0.8344, 0.5043, 0.6099], ["N", 0.001, 0.8375, 0.61], ["N", 0.0033, 0.3366, 0.6098], ["Ga", 0.1671, 0.6673, 0.5653], ["Ga", 0.3346, 0.0003, 0.5657], ["Ga", 0.1664, 0.1677, 0.5657], ["Ga", 0.3338, 0.5002, 0.5659], ["Ga", 0.502, 0.8351, 0.5662], ["Ga", 0.5001, 0.3341, 0.5663], ["Ga", 0.6672, 0.6673, 0.5661], ["Ga", 0.8331, 0.0005, 0.5662], ["Ga", 0.6666, 0.1671, 0.5663], ["Ga", 0.8329, 0.5005, 0.5663], ["Ga", 0.9995, 0.8335, 0.5661], ["Ga", 0.0007, 0.3333, 0.5663], ["N", 0.0, 0.5, 0.5516], ["N", 0.1667, 0.8333, 0.5516], ["N", 0.0, 0.0, 0.5516], ["N", 0.1667, 0.3333, 0.5516], ["N", 0.3333, 0.6667, 0.5516], ["N", 0.3333, 0.1667, 0.5516], ["N", 0.5, 0.5, 0.5516], ["N", 0.6667, 0.8333, 0.5516], ["N", 0.5, 0.0, 0.5516], ["N", 0.6667, 0.3333, 0.5516], ["N", 0.8333, 0.6667, 0.5516], ["N", 0.8333, 0.1667, 0.5516], ["Ga", 0.0, 0.5, 0.5081], ["Ga", 0.1667, 0.8333, 0.5081], ["Ga", 0.0, 0.0, 0.5081], ["Ga", 0.1667, 0.3333, 0.5081], ["Ga", 0.3333, 0.6667, 0.5081], ["Ga", 0.3333, 0.1667, 0.5081], ["Ga", 0.5, 0.5, 0.5081], ["Ga", 0.6667, 0.8333, 0.5081], ["Ga", 0.5, 0.0, 0.5081], ["Ga", 0.6667, 0.3333, 0.5081], ["Ga", 0.8333, 0.6667, 0.5081], ["Ga", 0.8333, 0.1667, 0.5081], ["N", 0.1667, 0.6667, 0.4939], ["N", 0.3333, 1.0, 0.4939], ["N", 0.1667, 0.1667, 0.4939], ["N", 0.3333, 0.5, 0.4939], ["N", 0.5, 0.8333, 0.4939], ["N", 0.5, 0.3333, 0.4939], ["N", 0.6667, 0.6667, 0.4939], ["N", 0.8333, 1.0, 0.4939], ["N", 0.6667, 0.1667, 0.4939], ["N", 0.8333, 0.5, 0.4939], ["N", 0.0, 0.8333, 0.4939], ["N", 1.0, 0.3333, 0.4939], ["Ga", 0.1667, 0.6667, 0.4504], ["Ga", 0.3333, 1.0, 0.4504], ["Ga", 0.1667, 0.1667, 0.4504], ["Ga", 0.3333, 0.5, 0.4504], ["Ga", 0.5, 0.8333, 0.4504], ["Ga", 0.5, 0.3333, 0.4504], ["Ga", 0.6667, 0.6667, 0.4504], ["Ga", 0.8333, 1.0, 0.4504], ["Ga", 0.6667, 0.1667, 0.4504], ["Ga", 0.8333, 0.5, 0.4504], ["Ga", 0.0, 0.8333, 0.4504], ["Ga", 1.0, 0.3333, 0.4504], ["N", 0.0, 0.5, 0.4362], ["N", 0.1667, 0.8333, 0.4362], ["N", 0.0, 0.0, 0.4362], ["N", 0.1667, 0.3333, 0.4362], ["N", 0.3333, 0.6667, 0.4362], ["N", 0.3333, 0.1667, 0.4362], ["N", 0.5, 0.5, 0.4362], ["N", 0.6667, 0.8333, 0.4362], ["N", 0.5, 0.0, 0.4362], ["N", 0.6667, 0.3333, 0.4362], ["N", 0.8333, 0.6667, 0.4362], ["N", 0.8333, 0.1667, 0.4362], ["Ga", 0.0, 0.5, 0.3927], ["Ga", 0.1667, 0.8333, 0.3927], ["Ga", 0.0, 0.0, 0.3927], ["Ga", 0.1667, 0.3333, 0.3927], ["Ga", 0.3333, 0.6667, 0.3927], ["Ga", 0.3333, 0.1667, 0.3927], ["Ga", 0.5, 0.5, 0.3927], ["Ga", 0.6667, 0.8333, 0.3927], ["Ga", 0.5, 0.0, 0.3927], ["Ga", 0.6667, 0.3333, 0.3927], ["Ga", 0.8333, 0.6667, 0.3927], ["Ga", 0.8333, 0.1667, 0.3927], ["N", 0.1667, 0.6667, 0.3784], ["N", 0.3333, 1.0, 0.3784], ["N", 0.1667, 0.1667, 0.3784], ["N", 0.3333, 0.5, 0.3784], ["N", 0.5, 0.8333, 0.3784], ["N", 0.5, 0.3333, 0.3784], ["N", 0.6667, 0.6667, 0.3784], ["N", 0.8333, 1.0, 0.3784], ["N", 0.6667, 0.1667, 0.3784], ["N", 0.8333, 0.5, 0.3784], ["N", 0.0, 0.8333, 0.3784], ["N", 1.0, 0.3333, 0.3784], ["H", 0.3333, 1.0, 0.3558], ["H", 0.1667, 0.1667, 0.3558], ["H", 0.3333, 0.5, 0.3558], ["H", 0.5, 0.8333, 0.3558], ["H", 0.6667, 0.6667, 0.3558], ["H", 0.6667, 0.1667, 0.3558], ["H", 0.8333, 0.5, 0.3558], ["H", 0.0, 0.8333, 0.3558], ["H", 1.0, 0.3333, 0.3558], ["Ga", 0.9991, 0.5002, 0.9989], ["Ga", 0.1627, 0.8297, 0.9985], ["Ga", 0.0009, 0.9994, 0.0004], ["Ga", 0.1658, 0.3343, 0.0015], ["Ga", 0.3337, 0.6649, 0.9975], ["Ga", 0.3335, 0.1631, 0.0014], ["Ga", 0.4988, 0.4984, 0.0004], ["Ga", 0.6665, 0.8285, 0.9989], ["Ga", 0.4992, 0.9979, 0.9999], ["Ga", 0.6642, 0.3317, 0.0007], ["Ga", 0.8348, 0.6667, 0.9988], ["Ga", 0.8322, 0.1628, 0.0017], ["N", 0.1671, 0.6653, 0.0133], ["N", 0.3314, 0.9948, 0.0138], ["N", 0.1694, 0.1686, 0.0146], ["N", 0.3331, 0.5009, 0.0144], ["N", 0.5, 0.8316, 0.0133], ["N", 0.4991, 0.3317, 0.0143], ["N", 0.6669, 0.6639, 0.0142], ["N", 0.831, 0.9966, 0.0147], ["N", 0.6642, 0.1645, 0.0144], ["N", 0.8317, 0.4978, 0.0138], ["N", 0.0018, 0.8324, 0.0147], ["N", 0.9975, 0.3325, 0.0143], ["Ga", 0.1672, 0.6667, 0.0569], ["Ga", 0.3326, 0.9984, 0.0575], ["Ga", 0.1668, 0.1669, 0.0579], ["Ga", 0.3336, 0.501, 0.0576], ["Ga", 0.5, 0.8327, 0.057], ["Ga", 0.5001, 0.3337, 0.0578], ["Ga", 0.6673, 0.6668, 0.0573], ["Ga", 0.8327, 0.9989, 0.0578], ["Ga", 0.666, 0.1662, 0.0578], ["Ga", 0.8336, 0.5004, 0.0573], ["Ga", 0.0005, 0.8329, 0.0575], ["Ga", 0.9996, 0.3338, 0.0578], ["N", 0.0, 0.5, 0.0719], ["N", 0.1667, 0.8333, 0.0719], ["N", 0.0, 0.0, 0.0719], ["N", 0.1667, 0.3333, 0.0719], ["N", 0.3333, 0.6667, 0.0719], ["N", 0.3333, 0.1667, 0.0719], ["N", 0.5, 0.5, 0.0719], ["N", 0.6667, 0.8333, 0.0719], ["N", 0.5, 0.0, 0.0719], ["N", 0.6667, 0.3333, 0.0719], ["N", 0.8333, 0.6667, 0.0719], ["N", 0.8333, 0.1667, 0.0719], ["Ga", 0.0, 0.5, 0.1154], ["Ga", 0.1667, 0.8333, 0.1154], ["Ga", 0.0, 0.0, 0.1154], ["Ga", 0.1667, 0.3333, 0.1154], ["Ga", 0.3333, 0.6667, 0.1154], ["Ga", 0.3333, 0.1667, 0.1154], ["Ga", 0.5, 0.5, 0.1154], ["Ga", 0.6667, 0.8333, 0.1154], ["Ga", 0.5, 0.0, 0.1154], ["Ga", 0.6667, 0.3333, 0.1154], ["Ga", 0.8333, 0.6667, 0.1154], ["Ga", 0.8333, 0.1667, 0.1154], ["N", 0.1667, 0.6667, 0.1297], ["N", 0.3333, 1.0, 0.1297], ["N", 0.1667, 0.1667, 0.1297], ["N", 0.3333, 0.5, 0.1297], ["N", 0.5, 0.8333, 0.1297], ["N", 0.5, 0.3333, 0.1297], ["N", 0.6667, 0.6667, 0.1297], ["N", 0.8333, 1.0, 0.1297], ["N", 0.6667, 0.1667, 0.1297], ["N", 0.8333, 0.5, 0.1297], ["N", 0.0, 0.8333, 0.1297], ["N", 1.0, 0.3333, 0.1297], ["Ga", 0.1667, 0.6667, 0.1732], ["Ga", 0.3333, 1.0, 0.1732], ["Ga", 0.1667, 0.1667, 0.1732], ["Ga", 0.3333, 0.5, 0.1732], ["Ga", 0.5, 0.8333, 0.1732], ["Ga", 0.5, 0.3333, 0.1732], ["Ga", 0.6667, 0.6667, 0.1732], ["Ga", 0.8333, 1.0, 0.1732], ["Ga", 0.6667, 0.1667, 0.1732], ["Ga", 0.8333, 0.5, 0.1732], ["Ga", 0.0, 0.8333, 0.1732], ["Ga", 1.0, 0.3333, 0.1732], ["N", 0.0, 0.5, 0.1874], ["N", 0.1667, 0.8333, 0.1874], ["N", 0.0, 0.0, 0.1874], ["N", 0.1667, 0.3333, 0.1874], ["N", 0.3333, 0.6667, 0.1874], ["N", 0.3333, 0.1667, 0.1874], ["N", 0.5, 0.5, 0.1874], ["N", 0.6667, 0.8333, 0.1874], ["N", 0.5, 0.0, 0.1874], ["N", 0.6667, 0.3333, 0.1874], ["N", 0.8333, 0.6667, 0.1874], ["N", 0.8333, 0.1667, 0.1874], ["Ga", 0.0, 0.5, 0.2309], ["Ga", 0.1667, 0.8333, 0.2309], ["Ga", 0.0, 0.0, 0.2309], ["Ga", 0.1667, 0.3333, 0.2309], ["Ga", 0.3333, 0.6667, 0.2309], ["Ga", 0.3333, 0.1667, 0.2309], ["Ga", 0.5, 0.5, 0.2309], ["Ga", 0.6667, 0.8333, 0.2309], ["Ga", 0.5, 0.0, 0.2309], ["Ga", 0.6667, 0.3333, 0.2309], ["Ga", 0.8333, 0.6667, 0.2309], ["Ga", 0.8333, 0.1667, 0.2309], ["N", 0.1667, 0.6667, 0.2451], ["N", 0.3333, 1.0, 0.2451], ["N", 0.1667, 0.1667, 0.2451], ["N", 0.3333, 0.5, 0.2451], ["N", 0.5, 0.8333, 0.2451], ["N", 0.5, 0.3333, 0.2451], ["N", 0.6667, 0.6667, 0.2451], ["N", 0.8333, 1.0, 0.2451], ["N", 0.6667, 0.1667, 0.2451], ["N", 0.8333, 0.5, 0.2451], ["N", 0.0, 0.8333, 0.2451], ["N", 1.0, 0.3333, 0.2451], ["H", 0.3333, 1.0, 0.2678], ["H", 0.1667, 0.1667, 0.2678], ["H", 0.3333, 0.5, 0.2678], ["H", 0.5, 0.8333, 0.2678], ["H", 0.6667, 0.6667, 0.2678], ["H", 0.6667, 0.1667, 0.2678], ["H", 0.8333, 0.5, 0.2678], ["H", 0.0, 0.8333, 0.2678], ["H", 1.0, 0.3333, 0.2678], ["O", 0.4068, 0.5638, 0.84], ["Zr", 0.4878, 0.1781, 0.9298], ["Zr", 0.1664, 0.4877, 0.9325], ["O", 0.0157, 0.5123, 0.6631], ["Zr", 0.5006, 0.6352, 0.9323], ["N", 0.8341, 0.4728, 0.9012], ["O", 0.5974, 0.5773, 0.8972], ["Zr", 0.6246, 0.3048, 0.8191], ["O", 0.6987, 0.8311, 0.6657], ["O", 0.8374, 0.6754, 0.667], ["O", 0.4965, 0.2831, 0.7842], ["O", 0.5857, 0.2773, 0.725], ["Tb", 0.1191, 0.2837, 0.8196], ["Zr", 0.0073, 0.3406, 0.6841], ["Zr", 0.9888, 0.5598, 0.8083], ["N", 0.2949, 0.5968, 0.7261], ["O", 0.9882, 0.3425, 0.9056], ["Zr", 0.5426, 0.0197, 0.8735], ["O", 0.7446, 0.7331, 0.8441], ["N", 0.1886, 0.3594, 0.6673], ["O", 0.7098, 0.2018, 0.8441], ["O", 0.8105, 0.1582, 0.96], ["Zr", 0.1129, 0.8899, 0.8028], ["Zr", 0.3295, 0.8328, 0.9311], ["O", 0.0554, 0.4383, 0.8413], ["O", 0.5722, 0.0444, 0.7843], ["O", 0.175, 0.6689, 0.905], ["Tb", 0.7631, 0.074, 0.8131], ["N", 0.6505, 0.3311, 0.6665], ["O", 0.7252, 0.1056, 0.7319], ["O", 0.005, 0.2383, 0.7222], ["Tb", 0.1829, 0.1807, 0.9353], ["N", 0.5505, 0.8768, 0.8393], ["N", 0.6681, 0.8204, 0.956], ["N", 0.4244, 0.7389, 0.7799], ["Zr", 0.6745, 0.6655, 0.6924], ["O", 0.6537, 0.3107, 0.9586], ["N", 0.6791, 0.1662, 0.905], ["O", 0.2789, 0.1267, 0.7219], ["O", 0.9895, 0.9595, 0.7235], ["Tb", 0.2706, 0.0815, 0.8691], ["O", 0.7873, 0.6166, 0.7288], ["N", 0.3812, 0.0037, 0.9009], ["O", 0.4364, 0.0666, 0.8379], ["N", 0.68, 0.8122, 0.7262], ["O", 0.4326, 0.908, 0.7282], ["Zr", 0.8651, 0.8551, 0.9369], ["Tb", 0.9469, 0.6054, 0.697], ["O", 0.8011, 0.9585, 0.9055], ["Zr", 0.6726, 0.1967, 0.6902], ["O", 0.2962, 0.1361, 0.6628], ["Tb", 0.4563, 0.3112, 0.6892], ["Zr", 0.5843, 0.7189, 0.8195], ["O", 0.1506, 0.7647, 0.7174], ["O", 0.7229, 0.8852, 0.7875], ["O", 0.8765, 0.3876, 0.7127], ["Zr", 0.5953, 0.9039, 0.7515], ["Zr", 0.2328, 0.7102, 0.7538], ["O", 0.4008, 0.2663, 0.9033], ["Zr", 0.3987, 0.8815, 0.81], ["Tb", 0.4332, 0.0966, 0.7542], ["N", 0.512, 0.5228, 0.6664], ["Zr", 0.982, 0.6551, 0.9299], ["N", 0.3497, 0.695, 0.6635], ["Tb", 0.9195, 0.9446, 0.8667], ["Tb", 0.1323, 0.1768, 0.7487], ["O", 0.1681, 0.8145, 0.9562], ["Zr", 0.6302, 0.4485, 0.7543], ["Zr", 0.8246, 0.3274, 0.9367], ["O", 0.265, 0.2657, 0.8497], ["O", 0.1741, 0.8487, 0.6645], ["Zr", 0.3345, 0.833, 0.6875], ["N", 0.314, 0.5017, 0.901], ["N", 0.8312, 0.1773, 0.6669], ["O", 0.9419, 0.2207, 0.7844], ["O", 0.5785, 0.4129, 0.8494], ["N", 0.9948, 0.4985, 0.956], ["N", 0.858, 0.6814, 0.9574], ["Zr", 0.4008, 0.5439, 0.7584], ["O", 0.2503, 0.3686, 0.7768], ["O", 0.4962, 0.997, 0.9571], ["Zr", 0.6795, 0.992, 0.9328], ["O", 0.5075, 0.8515, 0.9058], ["O", 0.9043, 0.7532, 0.898], ["O", 0.0587, 0.5242, 0.768], ["O", 0.6023, 0.5936, 0.7814], ["Zr", 0.7567, 0.5801, 0.8738], ["Zr", 0.143, 0.9922, 0.6893], ["N", 0.3383, 0.663, 0.9544], ["N", 0.4876, 0.4766, 0.7261], ["O", 0.4881, 0.4983, 0.9596], ["O", 0.07, 0.0368, 0.7863], ["O", 0.0908, 0.9277, 0.8444], ["N", 0.7753, 0.3843, 0.7832], ["O", 0.1593, 0.3422, 0.9601], ["O", 0.3429, 0.1537, 0.96], ["O", 0.0945, 0.0482, 0.8978], ["O", 0.0047, 0.0114, 0.6649], ["Tb", 0.8381, 0.0054, 0.6971], ["O", 0.5006, 0.0123, 0.6679], ["Zr", 0.8739, 0.3498, 0.8711], ["Zr", 0.345, 0.535, 0.6861], ["Zr", 0.4132, 0.4268, 0.8734], ["N", 0.2724, 0.9055, 0.7768], ["N", 0.1823, 0.7247, 0.8236], ["O", 0.8355, 0.4857, 0.8414], ["Zr", 0.8786, 0.3125, 0.7548], ["Tb", 0.2527, 0.6194, 0.8616], ["Tb", 0.8392, 0.808, 0.7592], ["N", 0.0078, 0.01, 0.9596], ["O", 0.9471, 0.7119, 0.7897], ["O", 0.9325, 0.1245, 0.8434]]}, "definitions": "The barrier for holes is the channel's valence edge less the insulator's, and that for electrons is the insulator's conduction edge less the channel's. By our own rule, the glass's valence edge passes over one filled level for every 20 anions, which in oxides usually puts it 0.2 to 0.7 eV under the highest, and with nitrogen can put it further. Its conduction edge passes over up to as many empty levels that are spread over fewer than ten atoms.", "run_times": ["r²SCAN and HSE06 on the channel's crystal in our DFT code (4 atoms): 11 s on 16 vCPUs (Intel Xeon).", "melt, quench and vibrations of the glass with PET-MAD, 6 runs (104 atoms): 950 to 2,452 s each on 4 vCPUs (AMD EPYC, Intel Xeon).", "r²SCAN relaxation of the glass in our DFT code, 6 runs (104 atoms): 318 to 1,176 s each on 16 vCPUs (Intel Xeon).", "levels of the glass in our DFT code, once with HSE06 and twice with dielectric-dependent PBE0, 6 runs (104 atoms): 382 to 788 s each on 16 vCPUs (Intel Xeon).", "melt and quench of the insulator on the channel with PET-MAD, 10 runs (280 atoms): 781 to 2,419 s each on 16 vCPUs (AMD EPYC, Intel Xeon).", "r²SCAN relaxation of the stack in our DFT code, 10 runs (370 atoms): 454 to 1,360 s each on 16 vCPUs (Intel Xeon)."]}